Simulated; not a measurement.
{"formula": "Zr2Zn2Ga", "space_group": "P4/mbm", "property": "orbital make-up of the electronic states", "method": {"name": "r²SCAN, with Löwdin's projections of the states", "program": "our DFT code", "known_error": "In our tests on 61 crystals, our DFT code and VASP agreed within 0.05 eV on a centre and 1 point on a share nine times in ten, but another choice of orbitals often changes a share by 10 to 60% of itself, and typically moves a centre by 0.1 eV, or by 0.3 for an early metal's d and 0.7 for a metal's p."}, "notes": ["Our DFT code projects the states on free atoms' orbitals, made orthogonal by Löwdin's method, and our own script averages over energy, so counts and shares are approximate.", "A shell's centre is the mean energy of the middle 80% of its filled states, over all its element's atoms, and its marks are the means around their 10% and 90% points. Its count includes its share of the bonds, so a formally empty shell has one too.", "In our tests against measurement (in arXiv:1505.05245 and arXiv:2007.11150), r²SCAN put the d states of Zn and Cd 1.6 to 3.2 eV too high.", "Energies are from the Fermi level, and states are counted down to −17 eV. A shell may have gaps between its marks, so its centre is a mean and needn't be a level. Weight in a distant band can pull a mark far out, and the centre too.", "Densities of states are of both spins, and are converged to about 5%, except beside narrow peaks and in dips. Those at the Fermi level are averaged over about 0.1 eV, so beside a steep edge they take in its tail.", "The rest of the states lies in shells that aren't named, such as most elements' outer s, or in no orbital, as between the atoms. Most metals' empty p shells aren't projected on, so their neighbours' counts and shares take in part of that weight."], "values": {"filled_shells": {"Zr 4d": {"electrons_per_atom": 3.3, "centre_eV": -1.89, "lower_mark_eV": -5.6, "upper_mark_eV": -0.5}, "Zn 3d": {"electrons_per_atom": 9.9, "centre_eV": -7.61, "lower_mark_eV": -8.0, "upper_mark_eV": -7.3}, "Ga 4s": {"electrons_per_atom": 1.3, "centre_eV": -7.09, "lower_mark_eV": -8.9, "upper_mark_eV": -3.4}, "Ga 4p": {"electrons_per_atom": 3.0, "centre_eV": -2.88, "lower_mark_eV": -6.4, "upper_mark_eV": -1.0}}, "states_at_the_fermi_level_per_eV_per_atom": 0.5, "mean_states_per_eV_per_atom_in_ranges_from_the_fermi_level": {"−1.5 to 0 eV": 0.66, "−0.3 to 0 eV": 0.42, "0 to 0.3 eV": 0.6, "0 to 1.5 eV": 0.62}, "shares_at_the_fermi_level_percent": {"Zr 4d": 76, "Ga 4p": 7, "Ga 4s": 2, "Zn 3d": 1, "the rest": 14}, "states_at_the_fermi_level_per_eV_per_atom_of_its_element": {"Zr 4d": 0.94, "Zn 3d": 0.018, "Ga 4s": 0.038, "Ga 4p": 0.17}}, "structure": {"cell": {"a": 6.539, "c": 4.18}, "sites": [["Zr", "4g", 0.1691, 0.6691, 0], ["Zn", "4h", 0.3688, 0.8688, 0.5], ["Ga", "2b", 0, 0, 0.5]], "relaxed_in": "r²SCAN", "starting_structure": "a calculated one from the Alexandria database"}, "ground_state": {"method": "r²SCAN", "program": "our DFT code", "energy_above_hull_meV_per_atom": 101, "magnetic_order": "none"}, "notes_on_the_results": {"notes": ["Within 1.5 eV of the Fermi level the density of states, per eV and atom and averaged over about 0.1 eV, is highest (1.17) at −1.35 eV. It stays above half of that from −1.83 to −0.78 eV, which reaches beyond those 1.5 eV. Within 1.5 eV of the Fermi level it is lowest (0.25) at −0.55 eV."]}, "run_times": {"this_property": ["Our DFT code, r²SCAN single point with density of states (10 atoms, 324 k-points, 1,600-point k-mesh for the density of states): 25 s on 16 vCPUs (Intel Xeon)."]}}